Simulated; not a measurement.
{"formula": "ScFe2Pd9", "space_group": "P4/mmm", "property": "relaxed structure and formation energy", "method": {"name": "r²SCAN", "program": "dft", "known_error": "On magnetic metals in our tests, it missed measured formation enthalpies by 0.08 eV per atom and volumes by 2% on average. Its competing phases and elements may have used any of our builds. Put on one zero, their energies agreed within 0.13 meV per atom in nine of ten, but about one magnetic run in fifty ended in another state."}, "notes": ["A learned potential took the relaxation's first steps, and DFT finished it. No distortion of lower symmetry was looked for, except any that an order of spins or orbitals brings, so the crystal may be unstable against one.", "The hull is built from a list of measured and predicted phases of these elements, in the same method. Most of those were relaxed by a learned potential and then loosely by DFT, which in a few left the potential's cell as it was.", "In our tests the cohesive energies of 22 transition metals missed by 0.4 eV per atom on average, and a compound carries its elements' errors in proportion.", "The states at the Fermi level are averaged over about 0.1 eV.", "A label such as Pd1 counts that element's sites, in the structure's order.", "Our list of phases has no other structure of this formula, so none was compared.", "r²SCAN puts the magnetic metals Cr, Fe and Co too low in energy beside many of their compounds, so one that has been made can seem unstable, most of all where that element is among its competing phases. In our tests, the formation energies of CoSb, Co₂P, Zr₂Co, HfCo₂, FeGe, FeSi and Cr₃Si lay about 0.1 to 0.2 eV per atom above measured ones, but those of Pt's alloys with Cr or Fe (CrPt₃, FePt, FePt₃ and Fe₃Pt) lay about as far below.", "r²SCAN can give a metal moments that are too large, or that the real one lacks, and can choose the wrong order."], "structure": {"cell": {"a": 3.9, "c": 11.694}, "sites": [["Sc", "1a", 0, 0, 0], ["Fe", "2g", 0, 0, 0.3365], ["Pd", "1c", 0.5, 0.5, 0], ["Pd", "2e", 0, 0.5, 0.5], ["Pd", "2h", 0.5, 0.5, 0.3369], ["Pd", "4i", 0, 0.5, 0.1747]], "relaxed_in": "r²SCAN", "before_relaxation": {"source": "a calculated one from the Alexandria database", "space_group": "P4/mmm", "cell": {"a": 3.933, "c": 11.782}, "sites": [["Sc", "1a", 0, 0, 0], ["Fe", "2g", 0, 0, 0.3362], ["Pd", "1c", 0.5, 0.5, 0], ["Pd", "2e", 0, 0.5, 0.5], ["Pd", "2h", 0.5, 0.5, 0.3369], ["Pd", "4i", 0, 0.5, 0.1744]]}}, "values": {"formation_energy_eV_per_atom": -0.383, "energy_above_hull_meV_per_atom": 11, "cohesive_energy_eV_per_atom": 4.57, "band_gap_eV": 0.0, "states_at_fermi_level_per_eV_per_atom": 0.51, "unenhanced_sommerfeld_coefficient_mJ_per_K2_per_mol_of_atoms": 1.2, "density_g_per_cm3": 10.4, "volume_Å3_per_atom": 14.82, "magnetic_order": "ferromagnetic", "kind_of_order_is_decided_in_this_method": true, "net_moment_μB_per_formula_unit": 8.78, "dimensions_of_bonding": 3, "is_polar": false, "nearest_neighbours_Å": {"Fe–Pd": 2.72, "Pd–Pd": 2.72, "Sc–Pd": 2.76}, "neighbours": {"Sc": "12 Pd (4 at 2.76 and 8 at 2.82 Å) [cuboctahedron]", "Fe": "12 Pd (4 at 2.72, 4 at 2.73 and 4 at 2.76 Å) [cuboctahedron]", "Pd1": "4 Sc at 2.76 Å and 8 Pd at 2.82 Å [cuboctahedron]", "Pd2": "8 Pd (4 at 2.73 and 4 at 2.76 Å) and 4 Fe at 2.73 Å [cuboctahedron]", "Pd3": "8 Pd (4 at 2.72 and 4 at 2.73 Å) and 4 Fe at 2.76 Å [cuboctahedron]", "Pd4": "2 Fe at 2.72 Å, 8 Pd (2 at 2.72, 4 at 2.76 and 2 at 2.82 Å) and 2 Sc at 2.82 Å [cuboctahedron]"}, "shortest_distances_of_other_pairs_Å": {"Fe–Fe": 3.83, "Sc–Sc": 3.9, "Sc–Fe": 3.93}, "lowest_mixture_of_other_formulas": [{"formula": "Fe2Pd7", "space_group": "Fmmm", "share_of_atoms": 0.5, "formation_energy_eV_per_atom": -0.157, "structure_is_by_analogy": true}, {"formula": "ScPd3", "space_group": "Pm-3m", "share_of_atoms": 0.333, "formation_energy_eV_per_atom": -0.867, "structure_is_from": "the Materials Project"}, {"formula": "FePd2", "space_group": "I4/mmm", "share_of_atoms": 0.167, "formation_energy_eV_per_atom": -0.161, "structure_is_from": "Alexandria"}], "energy_above_that_mixture_meV_per_atom": 11}, "notes_on_the_results": {"notes": ["The formation energy is relative to hcp Sc (ferromagnetic in r²SCAN, unlike the real metal; the moments lower that metal by about 40 meV per Sc atom), ferromagnetic bcc Fe and fcc Pd (ferromagnetic in r²SCAN, unlike the real metal; the moments lower that metal by about 10 meV per Pd atom)."]}, "run_times": {"relaxation_and_ground_state": ["The learned potential PET-OMat, first guess at the structure, which DFT may not use (12 atoms): 13 s on 4 vCPUs (AMD EPYC).", "r²SCAN single point, 5 runs (12 atoms): from 9 s (50 k-points, spin-polarised) to 27 s (256 k-points, spin-polarised, light settings) on 4 vCPUs (AMD EPYC), summing to 90 s.", "r²SCAN single point, 14 runs (spin-polarised): from 14 s (24 atoms, 128 k-points, light settings) to 60 s (48 atoms, 64 k-points, light settings) on 16 vCPUs (AMD EPYC), summing to 5.4 min.", "r²SCAN relaxation, 3 runs (12 atoms, spin-polarised, 4 steps): from 14 s (196 k-points) to 33 s (648 k-points) on 16 vCPUs (AMD EPYC), summing to 69 s.", "r²SCAN single point (24 atoms, 324 k-points, spin-polarised): 6.8 min on 16 vCPUs (AMD EPYC).", "r²SCAN single point with band energies (12 atoms, 648 k-points, bands at 126 k-points, spin-polarised): 34 s on 16 vCPUs (AMD EPYC).", "Together these used 3.8 vCPU-hours."]}}